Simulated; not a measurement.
{"formula": "Cs6PbBr8", "space_group": "R-3", "property": "Bader charges", "method": {"name": "r²SCAN+rVV10, with Bader's analysis of the density", "program": "our DFT code", "known_error": "In our tests on over 100 crystals, our DFT code's and VASP's mean charges of an element differed by 0.01 e in the median, and by about 0.3 e at most, in perchlorates, where our DFT code's match a calculation with all the electrons."}, "notes": ["Sites are numbered by element in the order of the structure's list, and are given only where an element's atoms differ by 0.05 e or more.", "A Bader charge is not an oxidation state: in a salt it's usually smaller, and in an alloy it also counts how the atoms share the space.", "Our own script averages the atoms' charges, and gives any maximum of the density on a bond between two like atoms of a non-metal or metalloid to those atoms.", "The values leave out spin–orbit coupling.", "The remaining notes are on the crystal's structure and ground state.", "Without spin–orbit coupling, the gap in r²SCAN+rVV10 of a halide of Tl or Pb is typically about 10% too narrow.", "With spin–orbit coupling a gap in r²SCAN+rVV10 is usually too narrow, so it needn't be nearer the real one than the gap without."], "values": {"mean_charges_e": {"Cs": 0.84, "Pb": 1.18, "Br": -0.77}, "charges_of_unlike_sites_e": {"Br1": -0.83, "Br2": -0.76}, "mean_basin_volumes_Å3": {"Cs": 38.5, "Pb": 25.2, "Br": 43.4}}, "structure": {"cell": {"a": 10.367, "c": 20.815}, "sites": [["Cs", "18f", 0.0168, 0.407, 0.9187], ["Pb", "3a", 0, 0, 0], ["Br", "6c", 0, 0, 0.3442], ["Br", "18f", 0.0081, 0.2468, 0.082]], "relaxed_in": "r²SCAN+rVV10", "starting_structure": "a calculated one from the Alexandria database"}, "ground_state": {"method": "r²SCAN+rVV10", "program": "our DFT code", "energy_above_hull_meV_per_atom": 31, "magnetic_order": "none"}, "notes_on_the_results": {"notes": ["The basins leave out 7% of the cell, where the density is under 0.001 electrons per bohr³."]}, "run_times": {"this_property": ["Our DFT code, r²SCAN+rVV10 single point with Bader charges (15 atoms, 4×4×4 k-mesh): 17 s on 16 vCPUs (Intel Xeon)."]}}